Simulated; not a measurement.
{"formula": "SrF2", "space_group": "Fm-3m", "property": "the elastic constants, and the bulk, shear and Young's moduli", "method": {"name": "small strains, starting from the crystal as relaxed in r²SCAN", "program": "our DFT code", "run_in": "r²SCAN", "as_run": ["Our DFT code strained the relaxed crystal, in r²SCAN."], "in_general": "The cell is strained slightly along each independent direction, its atoms are relaxed, and the elastic constants are read from the stresses, in the ground state's own method and magnetic order. The moduli are Hill's means for a dense polycrystal at 0 K. They say how a perfect crystal gives at first, and nothing of when it yields or breaks. Our DFT code, VASP or ABINIT gives the forces and stresses, and our own scripts fit the constants to them. Outside our DFT code they also relax the atoms, and they correct VASP's stress for its cutoff."}, "notes": ["Our DFT code strained the relaxed crystal, in r²SCAN."], "values": {"bulk_modulus_in_GPa": 74, "shear_modulus_in_GPa": 36, "Young's_modulus_in_GPa": 92}, "structure": {"cell": {"a": 5.791}, "sites": [["Sr", "4a", 0, 0, 0], ["F", "8c", 0.25, 0.25, 0.25]], "relaxed_in": "r²SCAN", "starting_structure": "a measured one from the Crystallography Open Database"}, "notes_on_the_results": {"notes": ["Elastic constants in GPa (atoms relaxed under strains of about 1%): C₁₁ = 128, C₁₂ = 47.9, C₄₄ = 32.9.", "A polycrystal, by Hill's mean: bulk modulus 74.4 GPa, shear modulus 35.6 GPa, Young's modulus 92.0 GPa, Poisson's ratio 0.29."]}, "run_times": {"this_calculation": ["Our DFT code, r²SCAN relaxation in a fixed cell for the elastic constants, 2 runs (3 atoms, 7×7×7 k-mesh, 3 steps): 4 s each on 4 vCPUs (Intel Xeon)."]}}